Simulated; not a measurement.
{"formula": "ScSnTe3", "space_group": "P2_1/m", "property": "optical response and colour of a metal", "method": {"name": "r²SCAN+rVV10", "program": "dft", "known_error": "In our tests on 21 metals, its reflectance near 633 nm missed the measured one by 4 percentage points in the median, but by 19 to 28 in copper, TiN and AuAl₂, and in an earlier test by 38 in VN."}, "notes": ["The spectrum is that of independent particles, without local fields or spin–orbit coupling. The free electrons' damping isn't calculated, but taken as 0.1 eV. The transitions between bands are smeared by 0.1 eV, and their lifetimes, which would smooth peaks and dips, are left out.", "A reflectance is a flat surface's at normal incidence, and the colour is that of its mirror reflection in daylight. They and ε are means over polarisations. The film is free-standing and has that mean ε, and the sunlight is AM1.5G. The sphere is far smaller than the wavelength, and a value for a range is a mean over photon energy. The dip is the lowest clear local minimum from 390 to 750 nm, and its place is only rough.", "The lowest plasmon is taken as the first energy at which ε₁ rises through zero with an ε₂ under 2, or under 5 if that zero is sharp. The strongest peak of energy loss can lie far higher. Over 8 eV ε₁ often grazes zero, so the plasmon can be many eV wide, and another zero could have counted. Its energy hasn't been tested against measurement."], "values": {"unscreened_plasma_energy_of_free_electrons_eV": 1.78, "least_unscreened_plasma_energy_over_polarisations_eV": 1.07, "polarisation_of_plasmon_and_onset": "in the direction in which the crystal conducts best", "lowest_plasmon_eV": 16.17, "interband_onset_eV": null, "reflectance_percent": {"450 nm": 44, "550 nm": 44, "633 nm": 38, "650 nm": 38}, "permittivity_at_633_nm": {"ε1": 13, "ε2": 9.5}, "dip_in_reflectance": {"wavelength_nm": 690, "reflectance_percent": 37}, "interband_ε2": {"0.5 eV": 4.1, "0.75 eV": 11, "1 eV": 14, "1.25 eV": 11, "1.5 eV": 11, "2 eV": 9.7, "3 eV": 13, "5 eV": 8.0}, "colour_CIELAB": {"L*": 71, "a*": -4, "b*": -2, "C*": 4}, "sunlight_absorbed_by_an_opaque_piece_percent": 58, "daylight_through_a_10_nm_film_percent": 30, "width_of_hyperbolic_range_eV": 0.02, "absorption_of_a_small_sphere_in_water_um2_per_um3": {"400 to 700 nm": 11, "700 to 1350 nm": 4.7}, "mean_interband_ε2_from_800_to_2500_nm": 11}, "structure": {"cell": {"a": 7.275, "b": 4.24, "c": 10.351, "beta": 99.77}, "sites": [["Sc", "2e", 0.1247, 0.25, 0.1431], ["Sn", "2e", 0.2839, 0.25, 0.5282], ["Te", "2e", 0.513, 0.25, 0.3054], ["Te", "2e", 0.7521, 0.25, 0.0079], ["Te", "2e", 0.9526, 0.25, 0.6655]], "relaxed_in": "r²SCAN+rVV10", "starting_structure": "a calculated one from the Alexandria database"}, "ground_state": {"method": "r²SCAN+rVV10", "program": "dft", "energy_above_hull_meV_per_atom": 76, "magnetic_order": "none"}, "notes_on_the_results": {"notes": ["The free electrons' plasma energy is 1.78 eV (2.3 at 23° from a, 1.7 along b and 1.1 at 33° from c). The plasmon is given for light polarised in the direction in which the crystal conducts best. That polarisation's ε₁ first rises through zero at 0.44 eV, but with an ε₂ of 12 that is too damped to count as a plasmon. The lowest zero that is sharp, or has little loss, is the plasmon at 16.17 eV.", "Up to 8 eV, the mean ε₂ of the transitions between bands has local peaks of 14 at 1.0 eV, 16 at 2.6 eV, 15 at 3.8 eV and 4.3 at 7.4 eV. For light polarised in the direction in which the crystal conducts best, the ε₂ of the transitions between bands is already over 1 at 0.3 eV, the lowest energy that is looked at, so no onset is given. A clear window, in which it stays under 1 just above the plasmon, is looked for only where the plasmon lies under 5 eV.", "At 633 nm, depending on the polarisation, the reflectance runs from 34 to 41%, a contrast of 7 points.", "The absorption of a small sphere of it in water has no strong, clear peak between 0.5 and 5 eV, but rises to 64 μm² per μm³ by 5 eV. The sphere's plasmon needs ε₁ near −3.5 and a small ε₂.", "From 6.89 eV to 7.22 eV, ε₁ is negative for one polarisation and positive for another, and that is the widest of several such stretches. But to count as hyperbolic it has to be larger in size than ε₂ in both, and no such range is 0.05 eV wide. Within that stretch it comes nearest at 7.04 eV, where ε is −0.91 + 2.6i at 27° from c and 0.56 + 4.1i along b."]}, "run_times": {"this_property": ["r²SCAN+rVV10 single point with independent-particle optics (10 atoms, 200 k-points, 100-point k-mesh for the optics, 169 bands, k·p interpolation between the k-points): 51 s on 16 vCPUs (Intel Xeon)."]}}